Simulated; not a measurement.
{"formula": "SnSbSe3", "space_group": "R3m", "property": "electric field gradients and quadrupole couplings", "method": {"name": "r²SCAN+rVV10", "program": "dft", "known_error": "In our tests on 74 crystals, 83 quadrupole couplings of various elements lay typically 10% from the measured ones, and within 25% four times in five, though small ones can be far off."}, "notes": ["Spin–orbit coupling is left out, which can move the gradients at and beside Sn and Sb. In our tests it moved some heavy elements' by next to nothing, and Bi's in Bi₂Se₃ by over half."], "caution": "Some of these results are doubtful; see the notes after them.", "values": {"sites": null}, "structure": {"cell": {"a": 3.988, "c": 28.728}, "sites": [["Sn", "3a", 0, 0, 0], ["Sb", "3a", 0, 0, 0.2025], ["Se", "3a", 0, 0, 0.3855], ["Se", "3a", 0, 0, 0.6004], ["Se", "3a", 0, 0, 0.8142]], "relaxed_in": "r²SCAN+rVV10", "starting_structure": "a calculated one, made by putting other elements into a structure from the Materials Project or the Crystallography Open Database and relaxing it with the learned potential PET-OMat"}, "ground_state": {"method": "r²SCAN+rVV10", "program": "dft", "energy_above_hull_meV_per_atom": 49, "magnetic_order": "none"}, "notes_on_the_results": {"notes": ["The gradients are for atoms at rest. Vzz is the tensor's principal value of largest size, in 10²¹ V/m², and η its asymmetry. C_Q is the size of eQVzz/h, for ¹²¹Sb, which has spin 5/2 and Q = −543 mb (Stone, IAEA, INDC(NDS)-0833, 2021). A site's number counts its element's sites in the structure's order. None is given as a value, since a gradient at Sb didn't settle.", "The gradient at Sb didn't settle, since its Vzz of about −0.35 changes by 0.11 on a coarser mesh of k-points.", "Vzz at other sites: Sn −0.15, Se1 +2.49, Se2 +7.11, Se3 −0.82.", "At another element's site that isn't called unsure, a coarser mesh of k-points may change the gradient by up to a quarter, or by 0.04 × 10²¹ V/m² where it is small."]}, "run_times": {"this_property": ["r²SCAN+rVV10 single point with electric field gradients, 2 runs (5 atoms): 10 s (3,267 k-points) and 15 s (1,728 k-points) on 16 vCPUs."]}}